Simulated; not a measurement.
{"formula": "TlCu2MnS4", "space_group": "I-42m", "property": "relaxed structure and formation energy", "method": {"name": "r²SCAN", "program": "dft", "known_error": "On magnetic metals in our tests, it missed measured formation enthalpies by 0.08 eV per atom and volumes by 2% on average. Its competing phases and elements may have used any of our builds. Put on one zero, their energies agreed within 0.13 meV per atom in nine of ten, but about one magnetic run in fifty ended in another state."}, "notes": ["A learned potential took the relaxation's first steps, and DFT finished it. No distortion of lower symmetry was looked for, except any that an order of spins or orbitals brings, so the crystal may be unstable against one.", "The values with spin–orbit coupling rest on a further run, with no atom moved and the spins started along c. All the others leave it out.", "The hull is built from a list of measured and predicted phases of these elements, in the same method. Most of those were relaxed by a learned potential and then loosely by DFT, which in a few left the potential's cell as it was.", "In our tests the cohesive energies of 22 transition metals missed by 0.4 eV per atom on average, and a compound carries its elements' errors in proportion.", "Without spin–orbit coupling, which lowers free atoms of Tl, Pb, Bi and Po, the cohesive energy is too high.", "The states at the Fermi level are averaged over about 0.1 eV.", "Our list of phases has no other structure of this formula, so none was compared.", "Without a U, r²SCAN can turn an insulating sulfide or selenide with moments into a metal, as r²SCAN did GaV₄S₈ in our tests, though most such metals had no gap in HSE06 either.", "r²SCAN can give a metal moments that are too large, or that the real one lacks, and can choose the wrong order."], "caution": "Some of these results are doubtful; see the notes after them.", "values": {"formation_energy_eV_per_atom": -0.507, "energy_above_hull_meV_per_atom": 30, "cohesive_energy_eV_per_atom": 3.62, "band_gap_eV": 0.0, "states_at_fermi_level_per_eV_per_atom": 0.37, "unenhanced_sommerfeld_coefficient_mJ_per_K2_per_mol_of_atoms": 0.86, "density_g_per_cm3": 5.21, "volume_Å3_per_atom": 20.49, "magnetic_order": "ferromagnetic", "kind_of_order_is_decided_in_this_method": true, "net_moment_μB_per_formula_unit": 4.0, "formation_energy_with_spin_orbit_eV_per_atom": -0.503, "band_gap_with_spin_orbit_eV": 0.0, "states_at_fermi_level_with_spin_orbit_per_eV_per_atom": 0.37, "dimensions_of_bonding": 3, "is_polar": false, "nearest_neighbours_Å": {"Cu–S": 2.29, "Mn–S": 2.35, "Tl–S": 2.57}, "neighbours": {"Tl": "4 S at 2.57 Å [TlS₄ tetrahedron]", "Cu": "4 S at 2.29 Å [CuS₄ tetrahedron, angles 106 to 116°]", "Mn": "4 S at 2.35 Å [MnS₄ tetrahedron, angles 100 to 114°]", "S": "2 Cu at 2.29 Å, 1 Mn at 2.35 Å and 1 Tl at 2.57 Å"}, "shortest_distances_of_other_pairs_Å": {"Tl–Cu": 3.86, "Cu–Mn": 3.86, "Tl–Mn": 3.88, "Cu–Cu": 3.88}, "lowest_mixture_of_other_formulas": [{"formula": "CuMn2S4", "space_group": "Fd-3m", "share_of_atoms": 0.438, "formation_energy_eV_per_atom": -0.788, "structure_is_by_analogy": true}, {"formula": "TlCu2S3", "space_group": "Cc", "share_of_atoms": 0.281, "formation_energy_eV_per_atom": -0.317, "structure_is_from": "Alexandria"}, {"formula": "TlCu2S2", "space_group": "I4/mmm", "share_of_atoms": 0.234, "formation_energy_eV_per_atom": -0.351, "structure_is_from": "the Materials Project"}, {"formula": "Tl2S", "space_group": "P3", "share_of_atoms": 0.047, "formation_energy_eV_per_atom": -0.436, "structure_is_from": "the Materials Project"}], "energy_above_that_mixture_meV_per_atom": 30}, "structure": {"cell": {"a": 5.487, "c": 10.889}, "sites": [["Tl", "2a", 0, 0, 0], ["Cu", "4d", 0, 0.5, 0.25], ["Mn", "2b", 0, 0, 0.5], ["S", "8i", 0.2325, 0.2325, 0.3611]], "relaxed_in": "r²SCAN", "before_relaxation": {"source": "a calculated one from the Alexandria database", "space_group": "I-42m", "cell": {"a": 5.525, "c": 10.866}, "sites": [["Tl", "2a", 0, 0, 0], ["Cu", "4d", 0, 0.5, 0.25], ["Mn", "2b", 0, 0, 0.5], ["S", "8i", 0.2255, 0.2255, 0.3614]]}}, "notes_on_the_results": {"notes": ["Through its 4 S, Tl shares corners with 8 Cu and 4 Mn. Through its 4 S, Cu shares corners with 4 Tl, 4 Cu (Cu–S–Cu 116°) and 4 Mn. Through its 4 S, Mn shares corners with 4 Tl and 8 Cu.", "The formation energy is relative to hcp Tl, fcc Cu, antiferromagnetic δ-Mn (lower in r²SCAN than its usual form) and orthorhombic S₈.", "The Mn ions lie on a symmetry axis and, by a rough count from the net moment, may have their d level partly filled. Uniform strains that split it led to no clearly lower state, but no run started from a Jahn–Teller distortion that alternates from ion to ion. So r²SCAN could have missed a gap that needs such a distortion, or an order of the orbitals or charges."]}, "run_times": {"relaxation_and_ground_state": ["The learned potential PET-OMat, first guess at the structure, which DFT may not use (8 atoms): 11 s on 4 vCPUs (AMD EPYC).", "r²SCAN single point, 9 runs (spin-polarised): from 10 s (8 atoms, 75 k-points) to 51 s (8 atoms, 600 k-points) on 4 vCPUs (Intel Xeon), summing to 3.4 min.", "r²SCAN single point, 5 runs (spin-polarised): from 30 s (16 atoms, 128 k-points, light settings) to 2.5 min (32 atoms, 150 k-points) on 16 vCPUs (Intel Xeon), summing to 6.1 min.", "r²SCAN relaxation, 4 runs (spin-polarised): from 19 s (8 atoms, 245 k-points, 5 steps) to 2.0 min (32 atoms, 60 k-points, 4 steps) on 16 vCPUs (Intel Xeon), summing to 3.7 min.", "r²SCAN single point with band energies (8 atoms, 600 k-points, bands at 153 k-points, spin-polarised): 34 s on 16 vCPUs (Intel Xeon).", "r²SCAN single point with band energies (8 atoms, 600 k-points, bands at 3 k-points, spin-polarised): 31 s on 4 vCPUs (Intel Xeon).", "r²SCAN single point with density of states (8 atoms, 147 k-points, 1,176-point k-mesh for the density of states, spin-polarised): 21 s on 16 vCPUs (Intel Xeon).", "r²SCAN+SOC single point with density of states (8 atoms, 147 k-points, 1,176-point k-mesh for the density of states): 44 s on 16 vCPUs (Intel Xeon).", "Together these used 3.3 vCPU-hours."]}}